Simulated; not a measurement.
{"reaction": "SeH(NHMe) → SeH + NHMe", "what": "Loss of NHMe from hydrido(methylamido)selenium as a radical, in the gas", "ligands": {"NHMe": "methylamido"}, "about": "Each species is calculated as one uncharged molecule in vacuum, in its lowest form found, whatever its form in a real solid, liquid or vapour. Molecules are chosen to fill series, and some have never been made.", "series": ["Loss of NHMe from MH(NHMe) as a radical, in the gas", "Loss of X from SeHX as a radical, in the gas", "Loss of NHMe from Se(NHMe)Z as a radical, in the gas"], "method": {"program": "The DFT code, in Gaussian basis sets, with all electrons and scalar relativity (X2C).", "structures": "Shapes, conformers and spins were searched with the learned potential OrbMol-v2. The lowest few of each spin were then relaxed in PBE0-D3(BJ), which also gave the harmonic vibrations. That used x2c-TZVPPall on C and H, and the energies' basis on other atoms.", "energies": "Single points on those structures, each with a search for lower electronic states, in x2c-TZVPPall (quadruple zeta from K on) with added diffuse functions, and with no counterpoise correction. Open shells are unrestricted, and so is a singlet where that lowers it. Each species has the spin that is lowest in ωB97M-V, which is the main method. ωB97M(2) is a double hybrid.", "CCSD(T)": "On restricted Hartree–Fock orbitals, in x2c-TZVPPall, plus MP2's change on going to x2c-QZVPPall with added diffuse functions. Hf to Hg instead have cc-pwCVTZ-PP and cc-pwCVQZ-PP, with core potentials. The valence is correlated, with any shells just under it, and the rest is frozen. It isn't extrapolated to a complete basis.", "thermal_terms": "An ideal gas at 1 bar, of rigid rotors with PBE0-D3(BJ)'s unscaled harmonic vibrations. The entropy of modes under about 100 cm⁻¹ is damped by Grimme's formula. Only one conformer counts, so entropies and free energies of floppy molecules are rough. All the methods share these terms, and the spin–orbit shift.", "charges_and_bond_orders": "Intrinsic charges and spin populations come from the DFT code's own form of intrinsic atomic orbitals, and bond orders are Wiberg–Mayer indices in similar orbitals.", "spin_orbit_coupling": "Only degenerate radicals' first-order lowering is counted, from their PBE0 orbitals, or for a free atom from the DFT code's built-in PBE atom."}, "check_against_measurements": "This reaction counts as unchecked, as the check had too few cases like it. On 36 measured main-group bond enthalpies (nearly all to H, halogens or alkyls, and none of them to Ga or In), ωB97M-V is off by a mean of 10 kJ/mol (3.1%), and passes the marks that were set beforehand.", "check_of_the_search": "Of 139 random reactions that were searched again, with 2.5 times the effort and other random starts, 0 of 263 species and 2 of 32 saddles came out over 4 kJ/mol lower. The largest fall in a barrier was 41 kJ/mol (13%). The reaction enthalpies moved by a mean of 0.1 kJ/mol (0.04%). That leaves out 1 whose repeat hadn't ended.", "products_less_reactants": {"enthalpy_at_298_K_kJ_per_mol": {"ωB97M-V": 214.9, "PBE0-D3(BJ)": 214.5, "r²SCAN-D4": 201.5, "ωB97M(2)": 225.9, "CCSD(T)": 218.7}, "agreement": "The 5 values agree on its sign. They span 24 kJ/mol, or 11% of ωB97M-V's.", "its_parts_kJ_per_mol": {"ωB97M-V electronic energy": 240.2, "spin–orbit shift": -10.6, "PBE0-D3(BJ) zero-point energy": -20.3, "heating to 298 K": 5.7}, "PBE0-D3(BJ)_entropy_at_298_K_J_per_mol_K": 152, "ωB97M-V_Gibbs_energy_at_1_bar_kJ_per_mol": {"298 K": 170, "500 K": 139, "700 K": 108}, "D3(BJ)_dispersion's_part_of_PBE0's_value_kJ_per_mol": 6.4}, "the_broken_bond_in_PBE0-D3(BJ)": {"ligand": "NHMe", "distances_Å": {"Se–N": 1.837}, "bond_order": 0.98, "relaxed_force_constant_N_per_m": 287, "ligand's_intrinsic_charge_e": -0.18, "ligand's_Bader_charge_e": -0.32, "electronic_energy_to_part_the_unrelaxed_fragments_kJ_per_mol": 244, "their_relaxation_afterwards_kJ_per_mol": {"the rest": 0, "the ligand": -4}}, "ceilings_on_the_rate": {"method": "A rough ceiling, as no path was searched: the equilibrium constant, times the rate at which the two products would rejoin if every collision of hard spheres 5 Å across did so, and at most kT/h. A barrier to rejoining, a change of spin or the need to line up makes the real rate lower, perhaps by powers of ten. It's the forward rate alone, in the high-pressure limit, so a small molecule at a reactor's pressure can be far slower, and a surface far faster. The rates aren't checked against measurements, and an error of 10 kJ/mol changes one 8-fold at 300 °C. The methods share their entropies, whose error can be tenfold too, and isn't in the spread.", "200 °C": {"log10_of_the_rate_per_s": {"ωB97M-V": -5.9, "PBE0-D3(BJ)": -5.8, "r²SCAN-D4": -4.4, "ωB97M(2)": -7.1, "CCSD(T)": -6.3}, "spread_across_methods_in_powers_of_ten": 2.7, "in_ωB97M-V": {"set_by": "the products' parting", "ΔH_kJ_per_mol": 215, "log10_of_the_prefactor_of_exp(−ΔH/RT)_per_s": 17.9}}, "300 °C": {"log10_of_the_rate_per_s": {"ωB97M-V": -1.8, "PBE0-D3(BJ)": -1.7, "r²SCAN-D4": -0.5, "ωB97M(2)": -2.8, "CCSD(T)": -2.1}, "spread_across_methods_in_powers_of_ten": 2.2, "in_ωB97M-V": {"set_by": "the products' parting", "ΔH_kJ_per_mol": 215, "log10_of_the_prefactor_of_exp(−ΔH/RT)_per_s": 17.9}}, "400 °C": {"log10_of_the_rate_per_s": {"ωB97M-V": 1.1, "PBE0-D3(BJ)": 1.2, "r²SCAN-D4": 2.2, "ωB97M(2)": 0.3, "CCSD(T)": 0.8}, "spread_across_methods_in_powers_of_ten": 1.9, "in_ωB97M-V": {"set_by": "the products' parting", "ΔH_kJ_per_mol": 215, "log10_of_the_prefactor_of_exp(−ΔH/RT)_per_s": 17.8}}}, "species": [{"species": "SeH(NHMe)", "name": "hydrido(methylamido)selenium", "formula": "CH5NSe", "spin": "singlet", "starts_relaxed": {"by the learned potential": 24, "by DFT, until clearly higher": 4}, "in_PBE0-D3(BJ)": {"bonds_to_the_centre": [{"ligand": "H", "count": 1, "distances_Å": {"Se–H": 1.484}, "bond_order": 0.94, "relaxed_force_constant_N_per_m": 308, "ligand's_intrinsic_charge_e": 0.03}, {"ligand": "NHMe", "count": 1, "distances_Å": {"Se–N": 1.837}, "bond_order": 0.98, "relaxed_force_constant_N_per_m": 287, "ligand's_intrinsic_charge_e": -0.18}], "angles_degrees": {"H–Se–N": [100]}, "centre's_charge_e": {"intrinsic": 0.15, "Bader": 0.45}, "dipole_moment_D": 1.67, "highest_filled_level_eV": -6.7, "orbital_gap_eV": 6.16, "zero_point_energy_kJ_per_mol": 163.4, "entropy_at_298_K_J_per_mol_K": 298, "strongest_harmonic_infrared_bands_[cm⁻¹,km/mol]": [[564, 47], [856, 35], [2300, 62], [2993, 62], [3078, 29]], "atoms_Å": "Se 0.000 0.000 0.000; H -0.233 1.037 1.036; C -0.447 2.081 -1.804; N 0.512 1.071 -1.402; H -0.054 2.611 -2.676; H -0.674 2.817 -1.022; H -1.379 1.595 -2.092; H 1.415 1.473 -1.198"}}, {"species": "SeH", "name": "selenium monohydride", "formula": "HSe", "spin": "doublet", "⟨S²⟩_in_ωB97M-V": 0.753, "starts_relaxed": {"by the learned potential": 8, "by DFT, until clearly higher": 1}, "in_PBE0-D3(BJ)": {"bonds_to_the_centre": [{"ligand": "H", "count": 1, "distances_Å": {"Se–H": 1.468}, "bond_order": 0.99, "relaxed_force_constant_N_per_m": 346, "ligand's_intrinsic_charge_e": 0.09}], "centre's_charge_e": {"intrinsic": -0.09, "Bader": 0.09}, "centre's_intrinsic_spin_population": 1.02, "dipole_moment_D": 0.48, "highest_filled_level_eV": -6.99, "orbital_gap_eV": 2.6, "zero_point_energy_kJ_per_mol": 14.5, "entropy_at_298_K_J_per_mol_K": 205, "strongest_harmonic_infrared_bands_[cm⁻¹,km/mol]": [[2429, 10]], "atoms_Å": "Se 0.000 0.000 0.000; H -0.220 0.365 1.405"}}, {"species": "NHMe", "name": "methylaminyl radical", "formula": "CH4N", "smiles": "C[NH]", "spin": "doublet", "⟨S²⟩_in_ωB97M-V": 0.754}], "run_times": ["search over shapes, conformers and spins, with the learned potential OrbMol-v2, 3 runs (2 to 8 atoms): 12 to 32 s each on 4 vCPUs (AMD EPYC).", "PBE0-D3(BJ) relaxations and vibrations, in the DFT code, 3 runs (2 to 8 atoms): 8 to 169 s each on 4 vCPUs (AMD EPYC).", "single points in four functionals, with PBE0's charges and bond orders, in the DFT code, 3 runs (2 to 8 atoms): 10 to 65 s each on 4 vCPUs (AMD EPYC).", "CCSD(T) in a triple-zeta basis, and MP2 in a quadruple-zeta one, in the DFT code (8 atoms): 21 s on 8 vCPUs (AMD EPYC).", "CCSD(T) in a triple-zeta basis, and MP2 in a quadruple-zeta one, in the DFT code, 2 runs (2 to 6 atoms): 4 to 11 s each on 4 vCPUs (AMD EPYC).", "PBE0-D3(BJ) single points of the two unrelaxed fragments, in the DFT code (2 atoms): 5 s on 4 vCPUs (AMD EPYC)."]}